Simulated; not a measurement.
{"material": "amorphous SiO₂/largely crystalline HfO₂ with an oxide layer of 75% La and 25% Dy", "family": "dipole layers between amorphous silica and largely crystalline hafnia", "design": {"dopant": "La", "codopant": "Dy", "share": 25}, "added_cations_1e14_per_cm2": {"Dy": 1.81, "La": 5.44}, "method": "Learned potentials made this structure. NEP89 quenched the two films, and PET-MAD relaxed them, and then, with every mass set to 25 u, melted the middle of the stack at 5000 K, held it at 3200 K for 4.5 ps, cooled it to 1400 K in 9 ps and then to 100 K, and relaxed it. r²SCAN in our DFT code at 500 eV (PAW, Γ point, dipole correction) then relaxed it for up to 12 steps, towards 0.12 eV/Å. Atoms tagged 0 stayed where the potentials put them, and those tagged 2 moved as one body. The undoped stacks' and crystalline oxides' values were calculated beforehand in our DFT code, with the same PAW files. A threshold shift is the vacuum step of a blank, which is the same stack with a layer of HfO₂, less this stack's. The learned potential is poor for open 4f shells, so it melted Y in place of Dy, and only the DFT relaxation tells the two apart. There Dy is trivalent, with its 4f electrons held in the core, so their levels are left out of the gap.", "check_against_measurements": "This method missed its check: for six elements, differences between mean shifts were 0.32 V off, where 0.25 was allowed and predicting no change gives 0.44. That supports a large change's direction, and not its size. The other quantities are unchecked. Measured with Dy alone, in other stacks: about −0.25 V from a 1 nm cap, of which an unknown share reached the interface (Van Elshocht et al., Journal of Vacuum Science and Technology B 27, 209, 2009).", "limits": "There is no silicon channel, gate metal or fixed charge, and the layer was put at the interface by hand. The potentials have no explicit long-range electrostatics. PET-MAD's energies favour large dipoles more than r²SCAN's do, so it probably exaggerates differences between layers. The slab's free faces can set its gap. The melt's height is fixed by an assumed volume for each oxide, which the added thickness mostly repeats.", "note": "This is one small glass. Its step scatters from glass to glass by 0.6 to 1.2 V, depending on the layer, so only the mean of many is a prediction. A state's shares are as our DFT code divides it among the atoms, and another division would give other shares.", "caution": "Some of these results are doubtful; see the notes after them.", "zero_of_the_shifts": "The blank only adds HfO₂ to HfO₂, which should shift nothing, yet its vacuum step lies 0.26 ± 0.05 V from that of the stack with no layer, for an unknown cause. So the zero of these shifts is unsure by about that much, and those from the blank were mostly more negative than the measured ones.", "threshold_shift_of_all_cells_V": {"mean": -0.62, "standard_error": 0.06, "cells": 127, "mean_from_the_stack_with_no_layer": -0.359}, "r2SCAN": {"vacuum_step_hafnia_less_silica_eV": -0.524, "slab_gap_eV": 4.179, "highest_filled_state_shares": {"O": 0.91, "Si": 0.01, "Hf": 0.01, "La": 0.07, "Dy": 0.01}, "lowest_empty_state_shares": {"O": 0.54, "Si": 0.03, "Hf": 0.05, "La": 0.29, "Dy": 0.09}, "threshold_shift_V": -1.172, "largest_force_left_eV_per_angstrom": 0.065, "dopants": {"Dy": {"effective_coordination_number": 5.36, "oxygen_bond_angstrom": 2.261, "share_of_its_oxygens_on_Si": 0.2, "share_of_its_oxygens_on_Hf": 0.7}, "La": {"effective_coordination_number": 4.59, "oxygen_bond_angstrom": 2.368, "share_of_its_oxygens_on_Si": 0.42, "share_of_its_oxygens_on_Hf": 0.37}}, "Si_O_Si_bridges": 44, "oxygens_on_one_Si": 8, "O_O_bonds": 0}, "structure_from_the_learned_potentials": {"cell_angstrom": [10.5, 10.5, 30.0], "elements": "O O O O O Si Si O O O O O O O Si O O Si O O O Si Si Si Si O O Si O O O Si O Si O O O O O O O Si O O O Si O Si O O Si Si O O Si O Si O O Si Si O O O Si O Si O O Si O Si O O O O Hf Hf O Hf Hf O O O O O O O O Hf O O Hf Hf O Hf O Hf Hf O O O Hf O Hf Hf O Hf O Hf O O O O Hf O Hf Hf O Hf O Hf O Hf O O O O O O O O O O O O O O O Hf Hf Hf O O O La O Dy O La O O O La Dy La La O La O O O O O", "tags": "00010000110000011110000101110100111110010010011010111110110100111001111021121221221111122221212221111121122211212212122211121112221211222121211211111111111111111111", "positions_angstrom": [[8.595, 2.858, 5.453], [7.49, 2.323, 7.764], [4.572, 2.184, 8.048], [4.266, 6.686, 12.273], [8.938, 7.068, 8.705], [7.246, 3.088, 6.355], [4.482, 1.883, 6.459], [7.182, 4.684, 6.637], [7.398, 3.52, 12.05], [5.432, 10.426, 9.152], [0.291, 10.341, 8.118], [3.583, 8.041, 6.002], [9.866, 8.601, 6.412], [5.073, 6.066, 6.566], [10.054, 2.414, 6.056], [1.42, 2.968, 10.964], [2.177, 5.029, 12.341], [4.834, 1.443, 9.45], [3.448, 0.748, 10.118], [5.875, 2.416, 5.775], [7.478, 7.368, 6.603], [3.532, 6.531, 6.606], [8.811, 2.454, 8.686], [4.225, 8.314, 12.085], [6.568, 6.095, 7.14], [8.752, 3.669, 9.721], [10.346, 0.766, 12.519], [5.611, 2.172, 14.823], [2.935, 6.519, 8.126], [3.574, 5.073, 10.104], [10.207, 0.818, 5.718], [3.209, 9.513, 6.589], [1.409, 2.344, 17.101], [9.872, 9.812, 12.108], [1.732, 7.856, 14.991], [1.691, 10.462, 14.506], [8.949, 1.132, 9.585], [2.65, 5.409, 5.792], [6.499, 6.269, 8.761], [5.597, 2.378, 10.503], [4.184, 0.282, 6.214], [2.167, 3.931, 6.333], [1.039, 5.469, 9.998], [8.343, 9.506, 8.231], [10.048, 2.59, 7.666], [7.689, 6.796, 9.738], [4.824, 4.251, 12.244], [9.527, 10.202, 9.128], [7.994, 5.762, 10.912], [0.786, 3.398, 5.63], [3.665, 5.265, 11.699], [1.672, 8.974, 13.857], [9.955, 9.459, 10.499], [3.917, 8.558, 10.525], [0.974, 4.442, 11.301], [2.064, 4.099, 7.967], [3.95, 9.776, 9.493], [3.06, 8.975, 12.957], [1.741, 9.798, 5.994], [8.555, 4.289, 11.189], [8.673, 8.107, 7.436], [3.147, 9.31, 8.192], [0.386, 8.746, 12.864], [5.65, 8.972, 12.516], [7.193, 8.369, 12.225], [3.262, 2.797, 5.928], [2.335, 5.307, 9.038], [7.204, 8.063, 10.625], [5.464, 1.943, 13.134], [5.861, 2.983, 11.982], [8.291, 9.542, 12.539], [0.245, 10.005, 6.528], [3.931, 2.696, 24.48], [2.499, 6.14, 20.619], [7.758, 6.22, 20.663], [1.49, 2.696, 24.54], [8.81, 0.915, 20.358], [2.639, 4.445, 24.115], [9.139, 7.945, 22.526], [1.051, 9.692, 19.227], [0.051, 6.194, 23.016], [9.18, 9.7, 24.476], [5.05, 6.17, 20.911], [2.269, 4.409, 18.762], [2.519, 9.65, 20.695], [5.032, 9.747, 20.64], [10.161, 0.94, 18.852], [9.179, 2.699, 24.478], [6.738, 2.697, 24.533], [2.638, 0.945, 24.114], [6.419, 0.947, 22.715], [10.267, 6.207, 20.793], [7.885, 4.446, 24.107], [3.616, 4.431, 20.385], [1.49, 9.693, 24.539], [0.052, 2.697, 23.01], [9.142, 0.953, 22.522], [1.029, 2.679, 19.15], [3.624, 0.984, 20.451], [7.738, 9.674, 20.532], [2.49, 2.716, 20.65], [7.342, 7.934, 18.752], [2.638, 7.944, 24.116], [5.819, 7.386, 15.895], [1.026, 6.074, 19.101], [5.3, 6.197, 23.006], [6.415, 4.447, 22.716], [7.886, 7.946, 24.108], [10.16, 7.995, 18.769], [6.261, 2.76, 19.237], [3.891, 0.947, 22.528], [3.788, 5.589, 15.507], [6.739, 6.198, 24.532], [3.932, 9.699, 24.486], [8.845, 7.974, 20.356], [3.89, 7.951, 22.529], [3.569, 7.884, 20.428], [7.888, 0.947, 24.106], [1.167, 0.946, 22.724], [0.054, 9.694, 23.009], [2.203, 7.908, 18.852], [8.902, 4.424, 20.392], [5.057, 2.712, 20.892], [5.301, 2.697, 23.007], [9.975, 4.475, 11.951], [1.316, 9.807, 17.125], [10.258, 2.674, 20.856], [1.165, 4.448, 22.729], [1.492, 6.194, 24.547], [3.934, 6.197, 24.483], [10.25, 9.669, 20.849], [6.739, 9.698, 24.534], [4.834, 7.628, 18.859], [2.224, 0.878, 18.992], [9.136, 4.453, 22.523], [3.888, 4.451, 22.526], [9.18, 6.196, 24.487], [7.74, 2.676, 20.631], [1.167, 7.941, 22.727], [6.177, 9.647, 18.96], [5.3, 9.698, 23.01], [6.291, 6.149, 19.29], [6.288, 3.604, 15.049], [6.416, 7.948, 22.717], [1.021, 6.141, 17.046], [1.967, 1.674, 12.758], [4.994, 4.487, 18.9], [0.1, 8.078, 16.526], [0.981, 2.743, 14.43], [3.67, 7.541, 16.715], [7.245, 0.938, 18.793], [4.07, 2.103, 15.408], [10.252, 4.364, 18.906], [5.835, 5.678, 14.429], [3.368, 0.804, 17.031], [10.464, 1.032, 15.779], [6.94, 9.288, 15.288], [9.151, 9.48, 15.774], [2.011, 4.265, 15.884], [4.684, 1.436, 18.734], [4.994, 9.73, 17.215], [6.547, 0.979, 15.333], [7.344, 7.291, 13.385], [7.464, 4.454, 18.845]]}, "structure_after_r2SCAN": {"cell_angstrom": [10.5, 10.5, 30.0], "elements": "O O O O O Si Si O O O O O O O Si O O Si O O O Si Si Si Si O O Si O O O Si O Si O O O O O O O Si O O O Si O Si O O Si Si O O Si O Si O O Si Si O O O Si O Si O O Si O Si O O O O Hf Hf O Hf Hf O O O O O O O O Hf O O Hf Hf O Hf O Hf Hf O O O Hf O Hf Hf O Hf O Hf O O O O Hf O Hf Hf O Hf O Hf O Hf O O O O O O O O O O O O O O O Hf Hf Hf O O O La O Dy O La O O O La Dy La La O La O O O O O", "tags": "00010000110000011110000101110100111110010010011010111110110100111001111021121221221111122221212221111121122211212212122211121112221211222121211211111111111111111111", "positions_angstrom": [[8.595, 2.858, 5.453], [7.49, 2.323, 7.764], [4.572, 2.184, 8.048], [4.36, 6.615, 12.218], [8.938, 7.068, 8.705], [7.246, 3.088, 6.355], [4.482, 1.883, 6.459], [7.182, 4.684, 6.637], [7.408, 3.515, 12.049], [5.492, 10.404, 9.037], [0.291, 10.341, 8.118], [3.583, 8.041, 6.002], [9.866, 8.601, 6.412], [5.073, 6.066, 6.566], [10.054, 2.414, 6.056], [1.47, 2.94, 10.983], [2.209, 5.03, 12.32], [4.903, 1.404, 9.409], [3.562, 0.685, 10.14], [5.875, 2.416, 5.775], [7.478, 7.368, 6.603], [3.532, 6.531, 6.606], [8.811, 2.454, 8.686], [4.309, 8.231, 11.995], [6.568, 6.095, 7.14], [8.748, 3.676, 9.706], [10.396, 0.658, 12.549], [5.628, 1.874, 14.685], [2.935, 6.519, 8.126], [3.587, 5.052, 10.08], [10.207, 0.818, 5.718], [3.209, 9.513, 6.589], [1.645, 1.881, 16.985], [9.909, 9.722, 12.099], [1.913, 7.617, 14.778], [1.807, 10.261, 14.447], [8.954, 1.133, 9.585], [2.65, 5.409, 5.792], [6.499, 6.269, 8.761], [5.716, 2.353, 10.406], [4.184, 0.282, 6.214], [2.167, 3.931, 6.333], [1.042, 5.443, 10.002], [8.343, 9.506, 8.231], [10.048, 2.59, 7.666], [7.697, 6.785, 9.736], [4.824, 4.139, 12.189], [9.527, 10.202, 9.128], [8.015, 5.75, 10.905], [0.786, 3.398, 5.63], [3.699, 5.215, 11.682], [1.76, 8.804, 13.731], [9.966, 9.432, 10.476], [4.102, 8.463, 10.412], [1.008, 4.41, 11.312], [2.064, 4.099, 7.967], [4.04, 9.729, 9.452], [3.066, 8.913, 12.729], [1.741, 9.798, 5.994], [8.575, 4.279, 11.183], [8.673, 8.107, 7.436], [3.147, 9.31, 8.192], [0.414, 8.622, 12.805], [5.685, 8.919, 12.506], [7.221, 8.331, 12.211], [3.262, 2.797, 5.928], [2.335, 5.307, 9.038], [7.221, 8.058, 10.607], [5.481, 1.803, 12.986], [5.894, 2.91, 11.912], [8.334, 9.476, 12.538], [0.245, 10.005, 6.528], [4.154, 2.217, 24.302], [2.724, 5.668, 20.455], [7.979, 5.734, 20.476], [1.713, 2.216, 24.363], [9.018, 0.435, 20.174], [2.862, 3.965, 23.937], [9.362, 7.465, 22.349], [1.295, 9.225, 19.085], [0.274, 5.715, 22.839], [9.403, 9.22, 24.299], [5.279, 5.682, 20.725], [2.497, 3.947, 18.596], [2.747, 9.189, 20.55], [5.256, 9.298, 20.494], [10.371, 0.48, 18.665], [9.402, 2.22, 24.301], [6.961, 2.217, 24.356], [2.861, 0.465, 23.936], [6.642, 0.468, 22.538], [10.487, 5.744, 20.613], [8.108, 3.967, 23.93], [3.856, 3.97, 20.211], [1.713, 9.214, 24.362], [0.276, 2.217, 22.833], [9.365, 0.474, 22.345], [1.263, 2.218, 19.019], [3.861, 0.537, 20.276], [7.95, 9.185, 20.362], [2.72, 2.262, 20.501], [7.61, 7.452, 18.574], [2.861, 7.464, 23.939], [6.128, 6.94, 15.94], [1.263, 5.625, 18.939], [5.524, 5.718, 22.829], [6.638, 3.968, 22.539], [8.109, 7.466, 23.931], [10.407, 7.533, 18.594], [6.478, 2.287, 19.037], [4.114, 0.468, 22.351], [3.994, 5.348, 15.265], [6.962, 5.718, 24.354], [4.155, 9.22, 24.308], [9.083, 7.488, 20.178], [4.113, 7.471, 22.352], [3.796, 7.419, 20.282], [8.111, 0.468, 23.928], [1.39, 0.466, 22.547], [0.277, 9.215, 22.832], [2.449, 7.449, 18.724], [9.12, 3.947, 20.206], [5.295, 2.235, 20.71], [5.524, 2.217, 22.83], [9.994, 4.442, 11.942], [1.617, 9.327, 16.997], [10.473, 2.198, 20.678], [1.388, 3.968, 22.551], [1.715, 5.715, 24.369], [4.157, 5.718, 24.305], [10.463, 9.2, 20.671], [6.962, 9.218, 24.357], [5.096, 7.216, 18.736], [2.436, 0.418, 18.855], [9.359, 3.973, 22.346], [4.111, 3.971, 22.349], [9.403, 5.716, 24.31], [7.962, 2.199, 20.428], [1.39, 7.462, 22.55], [6.4, 9.113, 18.843], [5.523, 9.218, 22.833], [6.528, 5.676, 19.093], [6.406, 3.23, 15.022], [6.64, 7.468, 22.54], [1.329, 5.778, 16.889], [2.048, 1.523, 12.695], [5.221, 4.03, 18.707], [0.328, 7.704, 16.357], [1.113, 2.564, 14.383], [3.863, 7.216, 16.594], [7.433, 0.44, 18.619], [4.08, 1.868, 15.254], [10.481, 3.905, 18.723], [6.081, 5.37, 14.373], [3.528, 0.389, 16.853], [10.575, 0.761, 15.712], [7.129, 8.943, 15.315], [9.363, 9.192, 15.736], [2.344, 3.861, 15.851], [4.849, 1.064, 18.525], [5.176, 9.302, 17.094], [6.412, 0.554, 15.122], [7.381, 7.213, 13.333], [7.698, 3.977, 18.645]]}, "notes_on_the_results": {"known_limit": "Where our DFT code holds a lanthanide's 4f shell in the core, it uses pslibrary's PAW files with an added f projector. That projector was set by agreement with VASP, so a repeat in VASP isn't wholly independent. "}, "run_times": ["melt and quench of 2 cells with the learned potential PET-MAD, 64 runs (164 atoms): 2,838 to 6,521 s each on 4 vCPUs (AMD EPYC, Intel Xeon).", "r²SCAN relaxation in our DFT code, 127 runs (164 atoms): 148 to 838 s each on 16 vCPUs (AMD EPYC, Intel Xeon).", "HSE06 single point in our DFT code, 4 runs (164 atoms): 502 to 893 s each on 16 vCPUs (AMD EPYC, Intel Xeon)."]}